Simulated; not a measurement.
{"formula": "NbNiAs", "space_group": "Pnma", "property": "relaxed structure and formation energy", "method": {"name": "r²SCAN", "program": "dft", "known_error": "On compounds other than oxides and halides in our tests, it missed measured formation enthalpies by 0.06 eV per atom and volumes by 1.6% on average. Its competing phases and elements may have used one too. Put on one zero, their energies agreed within 0.13 meV per atom in nine of ten, but about one magnetic run in fifty ended in another state."}, "notes": ["A learned potential took the relaxation's first steps, and DFT finished it. No distortion of lower symmetry was looked for, except any that an order of spins or orbitals brings, so the crystal may be unstable against one.", "The hull is built from a list of measured and predicted phases of these elements, in the same method. Most of those were relaxed by a learned potential and then loosely by DFT, which in a few left the potential's cell as it was.", "In our tests the cohesive energies of 22 transition metals missed by 0.4 eV per atom on average, and a compound carries its elements' errors in proportion.", "The states at the Fermi level are averaged over about 0.1 eV.", "The formation energy is relative to bcc Nb, ferromagnetic fcc Ni and black As (not its usual form).", "Our list of phases has no other structure of this formula, so none was compared."], "values": {"formation_energy_eV_per_atom": -0.589, "energy_above_hull_meV_per_atom": 0, "cohesive_energy_eV_per_atom": 5.24, "band_gap_eV": 0.0, "states_at_fermi_level_per_eV_per_atom": 0.15, "unenhanced_sommerfeld_coefficient_mJ_per_K2_per_mol_of_atoms": 0.36, "density_g_per_cm3": 8.87, "volume_Å3_per_atom": 14.13, "magnetic_order": "none", "dimensions_of_bonding": 3, "is_polar": false, "nearest_neighbours_Å": {"Ni–As": 2.34, "Nb–As": 2.68}, "neighbours": {"Nb": "5 As (1 at 2.68, 2 at 2.70 and 2 at 2.72 Å), 6 Ni at 2.82 to 3.12 Å and 4 Nb (2 at 3.02 and 2 at 3.40 Å) [1 more As at 3.60 Å]", "Ni": "4 As (2 at 2.34, 1 at 2.36 and 1 at 2.37 Å), 6 Nb at 2.82 to 3.12 Å and 2 Ni at 2.96 Å", "As": "4 Ni (2 at 2.34, 1 at 2.36 and 1 at 2.37 Å) and 5 Nb (1 at 2.68, 2 at 2.70 and 2 at 2.72 Å)"}, "lowest_mixture_of_other_formulas": [{"formula": "Nb5Ni4As4", "space_group": "I4/m", "share_of_atoms": 0.542, "formation_energy_eV_per_atom": -0.59, "structure_is_by_analogy": true}, {"formula": "Nb3Ni4As4", "space_group": "Pm", "share_of_atoms": 0.458, "formation_energy_eV_per_atom": -0.55, "structure_is_by_analogy": true}], "energy_above_that_mixture_meV_per_atom": -17}, "structure": {"cell": {"a": 6.315, "b": 3.699, "c": 7.259}, "sites": [["Nb", "4c", 0.0166, 0.25, 0.1636], ["Ni", "4c", 0.1613, 0.25, 0.5749], ["As", "4c", 0.2902, 0.25, 0.8813]], "relaxed_in": "r²SCAN", "before_relaxation": {"source": "a calculated one from the Materials Project", "space_group": "Pnma", "cell": {"a": 6.332, "b": 3.71, "c": 7.271}, "sites": [["Nb", "4c", 0.0171, 0.25, 0.1635], ["Ni", "4c", 0.1602, 0.25, 0.5743], ["As", "4c", 0.29, 0.25, 0.8811]]}}, "notes_on_the_results": {"notes": ["Through its 5 As, Nb shares edges with 6 Nb and 6 Ni, and corners with 8 Nb (Nb–As–Nb 136 to 137°) and 8 Ni. Through its 4 As, Ni shares edges with 6 Nb and 2 Ni, and corners with 8 Nb and 8 Ni (Ni–As–Ni 104 to 127°).", "The relaxed crystal is itself among the listed phases, one from the Materials Project, and the Materials Project or the COD lists a sample in its space group.", "No lower state came from starting with parallel spins.", "It has no gap, as the valence and conduction bands overlap, by at least 0.36 eV."]}, "run_times": {"relaxation_and_ground_state": ["r²SCAN single point, 5 runs (12 atoms): from 7 s (48 k-points, spin-polarised) to 31 s (500 k-points) on 4 vCPUs, summing to 83 s.", "r²SCAN relaxation (12 atoms, 224 k-points, 6 steps): 13 s on 16 vCPUs (Intel Xeon).", "r²SCAN single point with band energies (12 atoms, 270 k-points, bands at 246 k-points): 13 s on 16 vCPUs (Intel Xeon).", "r²SCAN single point with band energies (12 atoms, 270 k-points, bands at 719 k-points): 4 s on one H100 GPU.", "r²SCAN single point with band energies, 2 runs (12 atoms, 270 k-points): 23 s (bands at 47 k-points) and 29 s (bands at 53 k-points) on 4 vCPUs (Intel Xeon 6975P-C).", "Together these used 16 vCPU-minutes and 4 s of an H100."]}}